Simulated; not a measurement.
{"formula": "CrCo4Al5", "space_group": "P4/mmm", "property": "orbital make-up of the electronic states", "method": {"name": "r²SCAN, with Löwdin's projections of the states", "program": "our DFT code", "known_error": "In our tests on 61 crystals, our DFT code and VASP agreed within 0.05 eV on a centre and 1 point on a share nine times in ten, but another choice of orbitals often changes a share by 10 to 60% of itself, and typically moves a centre by 0.1 eV, or by 0.3 for an early metal's d and 0.7 for a metal's p."}, "notes": ["Our DFT code projects the states on free atoms' orbitals, made orthogonal by Löwdin's method, and our own script averages over energy, so counts and shares are approximate.", "A shell's centre is the mean energy of the middle 80% of its filled states, over all its element's atoms, and its marks are the means around their 10% and 90% points. Its count includes its share of the bonds, so a formally empty shell has one too.", "Energies are from the Fermi level, and states are counted down to −12 eV, or −17 for Cr 3d and Al 3p. A shell may have gaps between its marks, so its centre is a mean and needn't be a level. Weight in a distant band can pull a mark far out, and the centre too.", "Densities of states are of both spins, and are converged to about 5%, except beside narrow peaks and in dips. Those at the Fermi level are averaged over about 0.1 eV, so beside a steep edge they take in its tail.", "The rest of the states lies in shells that aren't named, such as most elements' outer s, or in no orbital, as between the atoms. Most metals' empty p shells aren't projected on, so their neighbours' counts and shares take in part of that weight.", "The remaining notes are on the crystal's structure and ground state.", "r²SCAN puts the magnetic metals Cr, Fe and Co too low in energy beside many of their compounds, so one that has been made can seem unstable, most of all where that element is among its competing phases.", "r²SCAN can give a metal moments that are too large, or that the real one lacks, and can choose the wrong order."], "values": {"filled_shells": {"Cr 3d": {"electrons_per_atom": 5.1, "centre_eV": -2.23, "lower_mark_eV": -4.2, "upper_mark_eV": -0.9}, "Co 3d": {"electrons_per_atom": 8.1, "centre_eV": -2.11, "lower_mark_eV": -4.1, "upper_mark_eV": -1.0}, "Al 3p": {"electrons_per_atom": 2.3, "centre_eV": -4.32, "lower_mark_eV": -8.2, "upper_mark_eV": -1.4}}, "states_at_the_fermi_level_per_eV_per_atom": 0.25, "mean_states_per_eV_per_atom_in_ranges_from_the_fermi_level": {"−1.5 to 0 eV": 0.89, "−0.3 to 0 eV": 0.22, "0 to 0.3 eV": 0.36, "0 to 1.5 eV": 0.49}, "shares_at_the_fermi_level_percent": {"Co 3d": 51, "Al 3p": 21, "Cr 3d": 17, "the rest": 11}, "states_at_the_fermi_level_per_eV_per_atom_of_its_element": {"Cr 3d": 0.43, "Co 3d": 0.32, "Al 3p": 0.11}}, "structure": {"cell": {"a": 2.802, "c": 15.37}, "sites": [["Cr", "1a", 0, 0, 0], ["Co", "2g", 0, 0, 0.2161], ["Co", "2g", 0, 0, 0.4058], ["Al", "1d", 0.5, 0.5, 0.5], ["Al", "2h", 0.5, 0.5, 0.1225], ["Al", "2h", 0.5, 0.5, 0.3114]], "relaxed_in": "r²SCAN", "starting_structure": "a calculated one from the Alexandria database"}, "ground_state": {"method": "r²SCAN", "program": "our DFT code", "energy_above_hull_meV_per_atom": 23, "magnetic_order": "antiferromagnetic"}, "notes_on_the_results": {"notes": ["Within 1.5 eV of the Fermi level the density of states, per eV and atom and averaged over about 0.1 eV, is highest (2.30) at −1.40 eV. It stays above half of that from −2.23 to −0.98 eV, which reaches beyond those 1.5 eV. Within 1.5 eV of the Fermi level it is lowest (0.22) at −0.15 eV."]}, "run_times": {"this_property": ["Our DFT code, r²SCAN single point with density of states (20 atoms, 243 k-points, 1,445-point k-mesh for the density of states, spin-polarised): 39 s on 16 vCPUs (AMD EPYC)."]}}